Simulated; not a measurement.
{"formula": "BaLa2WO7", "space_group": "P2_1/c", "property": "spin–orbit splittings at the band edges", "method": {"name": "r²SCAN with spin–orbit coupling", "program": "dft", "known_error": "In our tests on 11 semiconductors with no atom heavier than tellurium, r²SCAN's split-off energies were typically 5% under the measured ones (in Carrier and Wei, arXiv:cond-mat/0403409), while its gaps are usually too narrow, and its spin splittings have had only one test against measurement (Sakano et al., arXiv:1205.3005)."}, "notes": ["The bands, and so the gap, were made self-consistent with spin–orbit coupling, with no atom moved.", "The crystal has an inversion, which with time reversal keeps every level twofold, so no band's spins are split.", "Coordinates of k are in the reciprocal axes of the conventional cell.", "The remaining notes are on the crystal's structure and ground state.", "In a wide-gap oxide of Ti, V, Nb, Ta, Mo or W, the gap in r²SCAN is typically 0 to 15% below the measured edge of absorption, by our tests."], "values": {"r²SCAN_gap_without_the_coupling_eV": 3.43, "r²SCAN_gap_with_the_coupling_eV": 3.39, "valence_top_at": "near k = (0.25, 0, 0.27)", "conduction_bottom_at": "zone-boundary point k = (0.5, 0, 0)", "valence_spin_splitting_meV": 0, "valence_spin_splitting_coefficient_α_eV_Å": 0, "conduction_spin_splitting_meV": 0, "conduction_spin_splitting_coefficient_α_eV_Å": 0}, "structure": {"cell": {"a": 8.906, "b": 5.84, "c": 12.882, "beta": 105.07}, "sites": [["Ba", "4e", 0.0177, 0.0173, 0.3654], ["La", "4e", 0.3042, 0.5127, 0.4162], ["La", "4e", 0.4332, 0.0176, 0.6319], ["W", "4e", 0.2182, 0.0264, 0.1616], ["O", "4e", 0.0045, 0.0262, 0.1572], ["O", "4e", 0.1932, 0.2383, 0.0418], ["O", "4e", 0.2051, 0.7306, 0.5692], ["O", "4e", 0.2423, 0.1891, 0.7479], ["O", "4e", 0.2649, 0.6458, 0.7927], ["O", "4e", 0.4425, 0.047, 0.1784], ["O", "4e", 0.4948, 0.2381, 0.4901]], "relaxed_in": "r²SCAN", "starting_structure": "a calculated one from the Materials Project"}, "ground_state": {"method": "r²SCAN", "program": "dft", "energy_above_hull_meV_per_atom": 0, "magnetic_order": "none"}, "notes_on_the_results": {"notes": ["Without the coupling, neither edge is a threefold level that lies clear of the other bands, so no split-off energy is given."]}, "run_times": {"this_property": ["r²SCAN+SOC single point with band energies (44 atoms, 18 k-points, with a search for the band edges over many further k-points): 73 s on 16 vCPUs (AMD EPYC)."]}}